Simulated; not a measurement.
{"formula": "Ra4AsBr4", "space_group": "C2/m", "property": "relaxed structure and formation energy", "method": {"name": "r²SCAN+rVV10", "program": "dft", "known_error": "On compounds with a large volume per atom in our tests, it missed measured formation enthalpies by 0.06 eV per atom and volumes by 1.7% on average."}, "notes": ["A learned potential took the relaxation's first steps, and DFT finished it. No distortion of lower symmetry was looked for, except any that an order of spins or orbitals brings, so the crystal may be unstable against one.", "The values with spin–orbit coupling rest on a further run, with no atom moved. All the others leave it out.", "The hull is built from a list of measured and predicted phases of these elements, in the same method. Most of those were relaxed by a learned potential and then loosely by DFT, which in a few left the potential's cell as it was.", "The states at the Fermi level are averaged over about 0.1 eV.", "A label such as Ra1 counts that element's sites, in the structure's order.", "The formation energy is relative to bcc Ra, grey As and solid Br₂.", "Our list of phases has no other structure of this formula, so none was compared.", "Nearly all the compounds of Ra from which the hull is built are copies of like elements' compounds, so a missing competing phase is likelier than usual.", "Radium has no stable isotope, so this crystal is radioactive."], "structure": {"cell": {"a": 15.583, "b": 4.893, "c": 12.248, "beta": 121.72}, "sites": [["Ra", "4i", 0.2047, 0, 0.2891], ["Ra", "4i", 0.407, 0, 0.0918], ["As", "2a", 0, 0, 0], ["Br", "4i", 0.1875, 0, 0.7911], ["Br", "4i", 0.3852, 0, 0.6085]], "relaxed_in": "r²SCAN+rVV10", "before_relaxation": {"source": "a guess, made by putting other elements into another crystal's structure, with its cell estimated from like compounds, by learned potentials and a fit to DFT's volumes", "space_group": "C2/m", "cell": {"a": 16.174, "b": 4.9, "c": 12.105, "beta": 120.95}, "sites": [["Ra", "4i", 0.1985, 0, 0.2904], ["Ra", "4i", 0.4091, 0, 0.0931], ["As", "2a", 0, 0, 0], ["Br", "4i", 0.1956, 0, 0.796], ["Br", "4i", 0.3882, 0, 0.6052]]}}, "values": {"formation_energy_eV_per_atom": -1.945, "energy_above_hull_meV_per_atom": 92, "cohesive_energy_eV_per_atom": 3.69, "band_gap_eV": 0.0, "states_at_fermi_level_per_eV_per_atom": 0.42, "unenhanced_sommerfeld_coefficient_mJ_per_K2_per_mol_of_atoms": 0.98, "density_g_per_cm3": 5.43, "volume_Å3_per_atom": 44.13, "magnetic_order": "none", "formation_energy_with_spin_orbit_eV_per_atom": -1.94, "band_gap_with_spin_orbit_eV": 0.0, "states_at_fermi_level_with_spin_orbit_per_eV_per_atom": 0.42, "dimensions_of_bonding": 3, "is_polar": false, "nearest_neighbours_Å": {"Ra–As": 3.29, "Ra–Br": 3.37}, "neighbours": {"Ra1": "1 As at 3.29 Å and 5 Br (2 at 3.37, 2 at 3.39 and 1 at 3.41 Å) [RaAsBr₅ octahedron, angles 80 to 96°]", "Ra2": "2 As at 3.33 Å and 4 Br (1 at 3.38, 1 at 3.47 and 2 at 3.53 Å) [RaAs₂Br₄ octahedron, angles 86 to 95°]", "As": "6 Ra (2 at 3.29 and 4 at 3.33 Å)", "Br1": "5 Ra (2 at 3.39, 1 at 3.47 and 2 at 3.53 Å)", "Br2": "4 Ra (2 at 3.37, 1 at 3.38 and 1 at 3.41 Å)"}, "lowest_mixture_of_other_formulas": [{"formula": "RaBr2", "space_group": "Pnma", "share_of_atoms": 0.5, "formation_energy_eV_per_atom": -2.511, "structure_is_by_analogy": true}, {"formula": "Ra2AsBr", "space_group": "R-3m", "share_of_atoms": 0.444, "formation_energy_eV_per_atom": -1.757, "structure_is_by_analogy": true}, {"formula": "Ra", "share_of_atoms": 0.056}], "energy_above_that_mixture_meV_per_atom": 92}, "notes_on_the_results": {"notes": ["Through its 1 As and 5 Br, Ra1 shares edges with 9 Ra, and corners with 4 Ra (Ra–As/Br–Ra 170 to 180°). Through its 2 As and 4 Br, Ra2 shares edges with 10 Ra, and corners with 5 Ra (Ra–As/Br–Ra 170 to 180°).", "The relaxed crystal is itself among the listed phases, one built by analogy with a form of Ba₄AsBr₄.", "No lower state came from starting with parallel or opposed spins."]}, "run_times": {"relaxation_and_ground_state": ["The learned potential PET-MAD, first guess at the structure, which DFT may not use (9 atoms): 13 s on 4 vCPUs (AMD EPYC).", "r²SCAN+rVV10 single point (9 atoms, 30 k-points, spin-polarised): 1.8 min on 4 vCPUs (Intel Xeon).", "r²SCAN+rVV10 single point, 10 runs (light settings): from 9 s (9 atoms, 108 k-points) to 3.4 min (18 atoms, 60 k-points, spin-polarised) on 16 vCPUs, summing to 12 min.", "r²SCAN+rVV10 relaxation, 2 runs (9 atoms): 2.9 min (108 k-points, 14 steps) and 4.0 min (240 k-points, 4 steps) on 16 vCPUs (Intel Xeon).", "r²SCAN+rVV10 single point with band energies (9 atoms, 108 k-points, bands at 178 k-points): 65 s on 16 vCPUs (Intel Xeon).", "r²SCAN+rVV10 single point with density of states (9 atoms, 60 k-points, 480-point k-mesh for the density of states): 38 s on 16 vCPUs (Intel Xeon).", "r²SCAN+rVV10+SOC single point with density of states (9 atoms, 60 k-points, 480-point k-mesh for the density of states): 4.2 min on 16 vCPUs (AMD EPYC).", "Together these used 6.6 vCPU-hours."]}}